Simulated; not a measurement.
{"material": "amorphous Hf₅₁Al₂₅La₂₄ oxide", "family": "amorphous high-κ oxides", "design": {"base": "Hf", "second": "La", "second_percent": 24, "third": "Al", "third_percent": 25, "fourth": null, "fourth_percent": 0, "nitrogen": 0}, "nominal_atomic_percent": {"Al": 9.07, "Hf": 18.51, "La": 8.71, "O": 63.7}, "method": "One cell of this glass, which learned potentials quenched from the melt and DFT then relaxed. One cell's values scatter about the glass's. Springs kept the hot anions from pairing. So fast a quench leaves more disorder than a real glass has, and the composition may really crystallise or unmix. VASP then calculated the cells in r²SCAN+rVV10 at one k-point, without spin. A cell counts as relaxed if no force is over 0.15 eV/Å. A learned potential proposes how the ions follow a strain or a field, and directions in which it slides are pinned. That can leave one cell's modulus a fifth too high. The moduli are Voigt's averages, an upper bound. Neighbours are counted within 1.32 times the cation's usual distance to its three nearest anions, and their means are over the cations. The mean bond length averages each kind of bond's median. The formation energy is from the elements' crystals and molecules, whose runs had their own cutoff and k-meshes, with no correction. The electrons' responses are plain r²SCAN's. The spectrum is of independent electrons on a finer mesh, with the empty bands raised by HSE06's shift. Tauc's line is fitted where α is 30,000 to 200,000 per cm, and no gap is given where it ends well below the cells' lowest transitions. The index is at 633 nm, from ε∞ in a finite field, with that spectrum's dispersion.", "check_against_measurements": {"summary": "Against measurements on dense films and bulk glasses of oxides and oxynitrides, this method's mean error, and its root-mean-square error in a change, were: density 1% low and 5% (45 cases); Young's modulus 18% low and 21% (29 cases); index 1% high and 3% (34 cases); dielectric constant κ 3% low and 37% (76 cases); Tauc gap 13% low and 23% (31 cases, and 1 with no value). Over amorphous materials of all sorts, they were 1% high and 2% for 50 bond lengths, and 1% high and 13% for 53 coordination numbers. No formation energy or thermal conductivity was compared.", "properties": {"density": {"bar": "met", "least_change_taken_as_resolved": "12%"}, "Young's modulus": {"bar": "missed, with an error in a change of 21% (23% among films), against a bar of 11% and 64% for predicting no change", "least_change_taken_as_resolved": "26%"}, "refractive index": {"bar": "missed, with an error in a change of 4.1% among films, against a bar of 3.5% and 19% for predicting no change", "least_change_taken_as_resolved": "7%"}, "dielectric constant κ": {"bar": "missed, with an error in a change of 37% (45% among films), against a bar of 15% and 90% for predicting no change", "least_change_taken_as_resolved": "57%"}, "Tauc gap": {"bar": "missed, with an error in a change of 23%, against a bar of 9% and 39% for predicting no change", "least_change_taken_as_resolved": "26%"}, "mean bond length": {"bar": "missed, with an error in a change of 2.7% among films, against a bar of 2% and 22% for predicting no change", "least_change_taken_as_resolved": "4%"}, "mean coordination number": {"bar": "missed, with an error in a change of 13% (15% among films), against a bar of 10% and 69% for predicting no change", "least_change_taken_as_resolved": "17%"}}}, "atoms_in_the_cell": {"Al": 9, "Hf": 18, "La": 9, "O": 63}, "density_g_per_cm3": 7.21, "youngs_modulus_gpa": 122.54, "mean_coordination": 6.083, "mean_bond_length_angstrom": 2.159, "formation_energy_ev_per_atom": -3.65, "bulk_modulus_gpa": 110.493, "shear_modulus_gpa": 46.588, "failures": [], "structure_from_the_learned_potential": {"cubic_cell_side_angstrom": 10.981, "positions_angstrom": {"Al": [[5.054, 6.819, 10.839], [5.409, 3.408, 5.888], [2.902, 5.098, 9.443], [2.482, 9.564, 4.472], [4.769, 2.173, 1.069], [2.258, 2.676, 10.568], [10.278, 6.401, 6.947], [10.392, 8.512, 9.743], [4.647, 9.558, 1.127]], "Hf": [[5.18, 2.518, 8.697], [4.004, 4.454, 3.163], [10.617, 5.116, 9.853], [7.23, 0.319, 7.292], [7.353, 6.299, 4.966], [4.916, 0.639, 3.73], [4.835, 7.542, 3.187], [10.354, 1.063, 8.986], [1.806, 10.657, 10.782], [10.511, 10.43, 1.978], [1.743, 1.933, 3.097], [4.818, 9.684, 8.975], [10.041, 1.396, 5.059], [5.477, 8.752, 6.0], [10.944, 8.266, 4.48], [10.332, 2.771, 0.912], [8.083, 9.952, 4.223], [6.968, 4.111, 10.833]], "La": [[10.671, 4.864, 3.589], [7.474, 7.141, 8.623], [8.527, 3.738, 7.368], [1.942, 8.112, 7.761], [1.679, 7.36, 1.266], [2.148, 3.961, 6.288], [8.563, 7.197, 1.493], [7.497, 0.437, 0.384], [7.478, 3.114, 3.387]], "O": [[8.71, 10.905, 6.002], [5.709, 5.796, 3.556], [5.61, 2.328, 4.522], [3.968, 9.091, 7.194], [2.844, 9.725, 9.339], [8.407, 5.527, 3.356], [10.023, 2.917, 9.832], [10.319, 10.315, 4.032], [5.359, 3.879, 1.489], [6.58, 8.177, 4.17], [6.17, 10.601, 5.214], [10.22, 1.755, 7.161], [3.448, 6.197, 10.679], [4.096, 2.941, 7.06], [6.647, 2.246, 7.031], [8.751, 8.259, 10.352], [10.637, 7.125, 2.744], [6.413, 4.12, 8.877], [0.134, 10.107, 9.243], [4.099, 4.449, 5.125], [5.361, 0.534, 8.379], [6.144, 6.994, 6.507], [8.524, 9.556, 2.161], [0.386, 6.998, 10.177], [9.876, 0.725, 0.509], [0.306, 6.47, 5.495], [1.018, 1.899, 5.025], [10.282, 7.793, 7.999], [5.999, 2.22, 10.615], [3.413, 1.323, 0.166], [8.311, 0.61, 8.969], [1.294, 0.356, 1.82], [1.341, 9.136, 5.773], [10.749, 4.929, 7.786], [5.198, 7.865, 1.243], [2.963, 9.336, 0.868], [5.594, 10.183, 10.819], [0.227, 9.216, 0.566], [9.323, 3.269, 5.076], [1.286, 1.412, 9.739], [2.636, 5.775, 7.854], [6.848, 4.418, 5.597], [5.912, 1.157, 2.03], [10.331, 4.833, 0.991], [8.616, 6.026, 6.606], [8.592, 5.177, 9.704], [2.987, 0.248, 4.172], [1.957, 4.019, 3.694], [8.319, 0.95, 3.672], [6.624, 9.378, 7.674], [1.398, 2.889, 1.169], [1.472, 8.87, 3.201], [5.341, 7.758, 9.406], [4.984, 9.793, 2.798], [6.608, 6.045, 0.147], [10.538, 2.294, 2.908], [3.288, 6.273, 2.685], [1.441, 4.251, 9.97], [3.717, 2.319, 2.677], [8.954, 8.159, 4.848], [3.694, 3.505, 9.71], [8.213, 3.005, 1.046], [3.84, 8.414, 4.721]]}}, "structure_relaxed_by_dft": {"cubic_cell_side_angstrom": 10.958, "positions_angstrom": {"Al": [[5.052, 6.799, 10.833], [5.379, 3.425, 5.889], [2.904, 5.096, 9.437], [2.441, 9.566, 4.442], [4.774, 2.17, 1.06], [2.268, 2.663, 10.538], [10.251, 6.381, 6.936], [10.386, 8.485, 9.747], [4.664, 9.546, 1.131]], "Hf": [[5.167, 2.51, 8.68], [4.01, 4.445, 3.159], [10.608, 5.1, 9.83], [7.202, 0.316, 7.283], [7.325, 6.29, 4.97], [4.899, 0.655, 3.72], [4.817, 7.538, 3.175], [10.336, 1.031, 8.969], [1.831, 10.643, 10.773], [10.531, 10.343, 1.984], [1.741, 1.937, 3.096], [4.819, 9.649, 8.956], [10.011, 1.386, 5.057], [5.443, 8.744, 5.981], [10.894, 8.233, 4.472], [10.329, 2.741, 0.895], [8.046, 9.943, 4.213], [6.977, 4.09, 10.793]], "La": [[10.64, 4.832, 3.564], [7.472, 7.116, 8.606], [8.518, 3.715, 7.354], [1.91, 8.129, 7.765], [1.668, 7.322, 1.251], [2.122, 4.007, 6.283], [8.455, 7.19, 1.53], [7.51, 0.426, 0.411], [7.454, 3.122, 3.38]], "O": [[8.678, 10.866, 5.991], [5.696, 5.787, 3.546], [5.559, 2.366, 4.506], [3.941, 9.071, 7.183], [2.853, 9.669, 9.353], [8.379, 5.509, 3.348], [10.016, 2.898, 9.796], [10.271, 10.291, 4.034], [5.364, 3.873, 1.484], [6.559, 8.166, 4.16], [6.139, 10.599, 5.215], [10.172, 1.737, 7.144], [3.443, 6.18, 10.69], [4.068, 2.965, 7.062], [6.617, 2.24, 7.008], [8.746, 8.216, 10.362], [10.589, 7.121, 2.728], [6.404, 4.112, 8.841], [0.144, 10.064, 9.192], [4.08, 4.476, 5.128], [5.329, 0.528, 8.344], [6.116, 6.986, 6.492], [8.505, 9.557, 2.149], [0.441, 6.979, 10.115], [9.896, 0.69, 0.502], [0.294, 6.444, 5.481], [1.004, 1.897, 5.021], [10.223, 7.766, 7.997], [6.0, 2.211, 10.587], [3.423, 1.302, 0.152], [8.289, 0.602, 8.963], [1.287, 0.365, 1.816], [1.317, 9.115, 5.744], [10.736, 4.909, 7.762], [5.244, 7.858, 1.245], [2.979, 9.306, 0.904], [5.6, 10.165, 10.79], [0.259, 9.182, 0.52], [9.306, 3.272, 5.065], [1.298, 1.4, 9.705], [2.626, 5.794, 7.86], [6.827, 4.414, 5.598], [5.918, 1.169, 2.034], [10.355, 4.82, 0.976], [8.591, 6.011, 6.6], [8.584, 5.138, 9.68], [2.966, 0.263, 4.145], [1.961, 4.011, 3.668], [8.294, 0.962, 3.671], [6.598, 9.353, 7.655], [1.415, 2.872, 1.152], [1.4, 8.911, 3.162], [5.333, 7.723, 9.391], [5.008, 9.789, 2.799], [6.605, 6.02, 0.141], [10.519, 2.316, 2.898], [3.282, 6.272, 2.677], [1.448, 4.224, 9.932], [3.713, 2.306, 2.648], [8.911, 8.136, 4.84], [3.713, 3.512, 9.726], [8.222, 2.994, 1.039], [3.808, 8.43, 4.688]]}}, "run_times": ["melt and quench on the learned potential PET-MAD-S 1.6 (with VASP's single points, to correct its pressure), 6 runs (99 to 102 atoms): 6,056 to 7,085 s each on 4 vCPUs (AMD EPYC).", "r²SCAN+rVV10 relaxation in VASP, 6 runs (99 to 102 atoms): 308 to 1,067 s each on 16 vCPUs (AMD EPYC, Intel Xeon).", "r²SCAN response to a field in VASP, 4 runs (99 to 102 atoms): 1,040 to 2,103 s each on 16 vCPUs (AMD EPYC, Intel Xeon).", "r²SCAN+rVV10 force constants in VASP, 4 runs (99 to 102 atoms): 855 to 1,553 s each on 16 vCPUs (AMD EPYC, Intel Xeon).", "r²SCAN+rVV10 elastic constants in VASP, 6 runs (99 to 102 atoms): 1,196 to 1,756 s each on 16 vCPUs (AMD EPYC, Intel Xeon).", "HSE06 levels in VASP, 4 runs (99 to 102 atoms): 230 to 420 s each on 16 vCPUs (AMD EPYC, Intel Xeon).", "r²SCAN optical spectrum in VASP, 4 runs (99 to 102 atoms): 749 to 1,238 s each on 16 vCPUs (AMD EPYC, Intel Xeon)."]}